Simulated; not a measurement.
{"formula": "BaLaPuO6", "space_group": "P-31c", "property": "effective masses", "method": {"name": "r²SCAN without spin–orbit coupling or phonons, as the bare bands' conductivity masses, averaged over each edge's carriers at 300 K", "program": "The DFT code and BoltzTraP2 26.3.1"}, "notes": ["A carrier's mass is the harmonic mean over directions.", "The distance to the next band is the least at one k-point, among the states within 0.1 eV of the edge.", "A density-of-states mass is that of one band with both spins which would hold as many carriers.", "The moments are held in their order, which a real crystal may have lost at 300 K. Another order, even of nearly the same energy, can halve or double a heavy mass.", "In reality an actinide's 5f bands are much changed by spin–orbit coupling and by correlation, which are left out, so the figures for any edge that is made of them are only a rough guide.", "The remaining notes are on the crystal's structure and ground state.", "A partly filled 5f shell has several states in r²SCAN, and a calculation can end in one that is up to 0.1 eV per atom above the lowest, with another gap and another ranking of the magnetic orders.", "r²SCAN puts the filled 5f levels of plutonium too high and the empty ones too low, so the real gap may be much wider than r²SCAN's, as it was by 1.5 to 2 eV in our tests of three dioxides.", "With spin–orbit coupling a gap in r²SCAN is usually too narrow, so it needn't be nearer the real one than the gap without.", "r²SCAN can choose the wrong magnetic order, or give one to a crystal that really has none."], "caution": "Some of these results are doubtful; see the notes after them.", "structure": {"cell": {"a": 6.09, "c": 10.259}, "sites": [["Ba", "2b", 0, 0, 0], ["La", "2c", "1/3", "2/3", 0.25], ["Pu", "2d", "2/3", "1/3", 0.25], ["O", "12i", 0.0493, 0.3975, 0.6447]], "relaxed_in": "r²SCAN", "starting_structure": "a calculated one from the Alexandria database"}, "values": {"electron_mass_mₑ": 17, "electron_masses_by_direction_mₑ": {"in the ab plane": 14, "along c": 23}, "electron_density_of_states_mass_mₑ": 11, "effective_density_of_conduction_states_at_300_K_per_cm3": 8.8e+20, "conduction_bottom_at": "M", "distance_to_the_next_conduction_band_of_its_spin_eV": 0.0, "distance_to_the_conduction_bottom_of_the_other_spin_eV": 0.15, "hole_mass_mₑ": 4.9, "hole_masses_by_direction_mₑ": {"in the ab plane": 9.8, "along c": 2.5}, "hole_density_of_states_mass_mₑ": 6.5, "effective_density_of_valence_states_at_300_K_per_cm3": 4.1e+20, "valence_top_at": "Γ", "distance_to_the_next_valence_band_of_its_spin_eV": 0.05, "distance_to_the_valence_top_of_the_other_spin_eV": 0.02}, "ground_state": {"method": "r²SCAN", "program": "dft", "energy_above_hull_meV_per_atom": 77, "magnetic_order": "ferromagnetic", "kind_of_order_is_decided_in_this_method": false}, "notes_on_the_results": {"notes": ["HSE06 puts the valence top at M, so the holes' masses may differ from these.", "The remaining notes are on the crystal's structure and ground state.", "The ground state's moments on plutonium are the spins alone, without the orbital moments that spin–orbit coupling brings. The real moments on plutonium, and their order, may be quite different, or they may vanish.", "The magnetic order is undecided, since the lowest states are too close to rank with confidence.", "The gap depends on the order: in r²SCAN and on the same k-points, another state, with opposed spins and no net moment, has a gap that is 0.06 eV wider."], "on_the_method": {"known_error": "We have no test on magnets or on bands as narrow as its electrons' and holes', whose masses depend strongly on the functional, and whose real carriers often hop as small polarons."}}, "run_times": {"this_property": ["r²SCAN single point with band energies, 5 runs (18 atoms, 144 k-points, spin-polarised): from 16 s (bands at 28 k-points) to 1.7 min (bands at 169 k-points) on 16 vCPUs, summing to 4.5 min.", "BoltzTraP2, band interpolation and Boltzmann transport (18 atoms, 30 bands, 323 irreducible k-points): 11 s on 4 vCPUs (AMD EPYC).", "Together these used 73 vCPU-minutes."]}}